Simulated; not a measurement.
{"formula": "MgF2", "space_group": "P4_2/mnm", "property": "core-level shift in X-ray photoemission", "of": {"line": "F 1s", "reference": "LiF, in space group 225"}, "method": {"name": "r²SCAN without spin–orbit coupling, with a core electron taken out of one atom in a supercell of 48 atoms, and the valence electrons relaxed (ΔSCF). Our own script subtracts the reference crystal's result", "program": "VASP 6.6.1, with our DFT code and pydefect 0.10.1 for a charged supercell's images", "known_error": "We have set no line of F against a measurement. Counted from the valence band's top, O's line in four ionic oxides came out 1.1 to 1.4 eV too high in our tests, and any such error in the reference's line makes this shift too low, unless this crystal shares it."}, "notes": ["The hole leaves the supercell charged. The screening part includes a correction of +1.32 eV for its periodic images, with the electrons' permittivity of 1.9 to 2.0 that our DFT code gives in r²SCAN.", "Counted from the valence band's top, as the known error's measurements of such crystals are too, a shift tells as much of that top as of the atom's charge. Counted from the Fermi level, as most spectra are, the line would lie higher by up to that top's real distance from the conduction band. The top is r²SCAN's, whose error differs between kinds of state, so a small shift between two crystals with unlike tops may be the functional's.", "The reference is counted from its valence band's top, so the shift is higher than it would be from its Fermi level, by up to its gap. The reference's hole is corrected for its periodic images, and that is subtracted with it.", "A positive shift is a higher binding energy than the reference's. The initial-state part is from the level's depth in the ground state, and the screening part is positive where the hole is screened less well than in the reference. Satellites, vibrations and surfaces are left out.", "The level's depth is from the crystal's own cell, and the screening part from two runs of the supercell with the same settings, with the hole and without. There the hole's atom is a species of its own, and the others may have softer PAW files.", "The reference was calculated at its measured structure.", "The remaining notes are on the crystal's structure and ground state.", "The gap of a halide in r²SCAN is typically 25 to 35% too narrow, by our tests."], "structure": {"cell": {"a": 4.622, "c": 3.046}, "sites": [["Mg", "2a", 0, 0, 0], ["F", "4f", 0.3029, 0.3029, 0]], "relaxed_in": "r²SCAN", "starting_structure": "a measured one from the Crystallography Open Database"}, "values": {"binding_energy_shift_eV": 0.5, "initial_state_part_eV": 0.37, "screening_part_eV": 0.14, "counted_from": "the valence band's top", "reference_counted_from": "the valence band's top"}, "ground_state": {"method": "r²SCAN", "program": "our DFT code", "energy_above_hull_meV_per_atom": 0, "magnetic_order": "none"}, "notes_on_the_results": {"notes": ["Only the shift is given, since we have no measured line of the reference to set a scale."]}, "run_times": {"this_property": ["Our DFT code, r²SCAN DFPT permittivity and Born charges with their ground state, 2 runs: 6 s (6 atoms, 128 k-points, 128-point k-mesh for the density and further k-points of its own for the field's response) and 19 s (2 atoms, 8×8×8 k-mesh, 8×8×8 k-mesh for the density and further k-points of its own for the field's response) on 4 vCPUs.", "pydefect, image-charge correction, 2 runs: 2 s each on 4 vCPUs (AMD EPYC).", "Its runs, timed or not, include those on its reference."]}}